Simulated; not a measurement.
{"formula": "AgCdCl4", "space_group": "P2_1/c", "property": "magnetic ground state among collinear orders", "method": {"name": "r²SCAN+rVV10", "program": "dft", "known_error": "On insulators without a U in our tests, it told rightly whether a magnet has a net moment or is an antiferromagnet in 124 of 135, missed measured ordered moments by 0.4 μB on average, and gave an order to 9 of 22 that really have none. Its competing phases and elements may have used any of our builds. Put on one zero, their energies agreed within 0.13 meV per atom in nine of ten, but about one magnetic run in fifty ended in another state."}, "notes": ["The moments are spins alone, and a site's is that within a sphere whose radius is about 0.4 of its atom's shortest bond.", "A label such as Cl1 counts that element's sites, in the structure's order.", "Without a U, the gap in r²SCAN+rVV10 of a compound with moments on an open d shell can be several times too narrow."], "caution": "Some of these results are doubtful; see the notes after them.", "structure": {"cell": {"a": 6.466, "b": 3.884, "c": 12.987, "beta": 118.08}, "sites": [["Ag", "2a", 0, 0, 0], ["Cd", "2d", 0.5, 0, 0.5], ["Cl", "4e", 0.2028, 0.0036, 0.8773], ["Cl", "4e", 0.2954, 0.5803, 0.1285]], "relaxed_in": "r²SCAN+rVV10", "starting_structure": "a calculated one from the Alexandria database"}, "values": {"magnetic_order": "antiferromagnetic", "kind_of_order_is_decided_in_this_method": true, "net_moment_μB_per_formula_unit": 0.0, "site_moments_μB": {"Ag": [0.38, -0.38], "Cl1": [0.12, -0.12], "Cl2": [0.13, -0.13]}, "list_of_orders": [{"order": "the ground state's order (spins opposed in none of the Ag–Ag pairs at 3.88 Å, all at 6.47 Å and all at 6.78 Å)", "energy_meV_per_magnetic_atom": -3.8}, {"order": "spins opposed in none of the Ag–Ag pairs at 3.88 Å, all at 6.47 Å and half at 6.78 Å", "energy_meV_per_magnetic_atom": -2.6}, {"order": "spins opposed in all of the Ag–Ag pairs at 3.88 Å, none at 6.47 Å and half at 6.78 Å", "energy_meV_per_magnetic_atom": -2.6}, {"order": "spins opposed in none of the Ag–Ag pairs at 3.88 Å, all at 6.47 Å and none at 6.78 Å", "energy_meV_per_magnetic_atom": -1.2}, {"order": "parallel spins", "energy_meV_per_magnetic_atom": 0}]}, "ground_state": {"method": "r²SCAN+rVV10", "program": "dft", "energy_above_hull_meV_per_atom": 17}, "notes_on_the_results": {"notes": ["By their coarse meshes of k-points, the list's energies can be several meV off.", "Spins are parallel out to 3.88 Å, and opposed in all of the Ag–Ag pairs at 6.47 Å and in all at 6.78 Å. The spins form alternating (1 0 −2) layers, 5.6 Å apart.", "This is the lowest state found from 14 collinear starts. The list's distances and energies, per Ag, are from rougher runs with fewer k-points, on the structure relaxed from parallel spins. With the two compared states relaxed and with the full k-points, this state lies 3.8 meV per Ag below parallel spins. The list leaves out further states, from +0.2 up."]}}